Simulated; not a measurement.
{"material": "monolayer PdSe₂ on Ru(11-20)", "family": "contacts to monolayer semiconductors", "design": {"channel": "PdSe2", "contact": "Ru", "face": "(11-20)"}, "method": "r²SCAN+rVV10 with PAW at 420 eV and 0.1 eV of Gaussian smearing relaxes one sheet on a slab at least 6.5 Å thick, from a structure that the learned potential PET-MAD has chosen and relaxed. A metal's values are the mean of two thicknesses. The free sheet's band edges are HSE06's, with spin–orbit shifts from r²SCAN in VASP.", "check_against_measurements": {"summary": "Against published spectra of 18 monolayers on clean conductors (such as those of Bruix et al.), hole barriers were 0.20 eV off (root mean square, and 0.64 at worst), and the change from one channel to another 0.13 eV off, while three monolayer transistors' electron barriers (Xing et al. and Liu et al.) were 0.16 to 0.63 eV under the calculated ones. The change from one contact to another is much less sure: in those spectra it was 0.23 eV off, no better than predicting no change (0.20), and in devices, mostly of thicker flakes that were calculated as one sheet, it was 0.34 eV off against 0.42, a gain that rests on one laboratory's series, with only 5 of 14 large calculated changes measured at half their size or more. One more measured contact gave no result, as its relaxation didn't settle. A later comparison, with one spectrum each of MoSSe, WSSe, PtTe₂, phosphorene, arsenene and PbI₂ (such as that of Sakano et al.), was worse: their hole barriers were 0.38 eV off (0.73 for phosphorene), and a change of channel 0.41 eV, against 0.73 for predicting none. Beyond those, only the dichalcogenides of Mo and W, PtSe₂, InSe and GaSe were compared. The other properties, the metallic compounds and most of the other contacts weren't.", "properties": {"electron barrier": {"bar": "missed, with an error of 0.23 eV in a change of contact in spectra, against 0.20 for predicting no change, though it met the bar in devices and, over all the spectra, for a change of channel", "least_change_taken_as_resolved": "0.45 eV"}, "hole barrier": {"bar": "missed, with an error of 0.23 eV in a change of contact in spectra, against 0.20 for predicting no change, though it met the bar in devices and, over all the spectra, for a change of channel", "least_change_taken_as_resolved": "0.45 eV"}}, "failed": {"a barrier's change between two contacts, against spectra": "an error in a change of 0.23 eV, against a bar of 0.40 and 0.20 for predicting no change, though it beat that against devices"}}, "no_result": "The atoms were still rearranging after 58 steps of relaxation.", "run_times": ["starting structure from the learned potential PET-MAD, 2 runs (156 to 176 atoms): 130 to 205 s each on 16 vCPUs (Intel Xeon).", "r²SCAN+rVV10 relaxation in our DFT code, 6 runs (156 to 176 atoms): 5,404 to 6,663 s each on 60 vCPUs (AMD EPYC, Intel Xeon)."]}